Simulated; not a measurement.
{"formula": "K2MoI4Cl2", "space_group": "C2/m", "property": "effective masses", "method": {"name": "r²SCAN+U+rVV10 without spin–orbit coupling or phonons, as the bare bands' conductivity masses, averaged over each edge's carriers at 300 K", "program": "The DFT code and BoltzTraP2 26.3.1", "known_error": "We have no test on magnets, whose masses depend strongly on the functional and the U."}, "notes": ["A carrier's mass is the harmonic mean over directions.", "The distance to the next band is the least at one k-point, among the states within 0.1 eV of the edge.", "A density-of-states mass is that of one band with both spins which would hold as many carriers.", "Spin–orbit coupling on its heavy atoms can change the masses markedly.", "The moments are held in their order, which a real crystal may have lost at 300 K. Another order, even of nearly the same energy, can halve or double a heavy mass.", "These masses can depend strongly on the U, and with the same U two codes differed by a quarter in one of our tests. Real carriers in such a crystal may hop as small polarons, which are left out.", "The remaining notes are on the crystal's structure and ground state.", "The ground state's two gaps alone don't show whether spin–orbit coupling has inverted the bands.", "r²SCAN+U+rVV10 can choose the wrong magnetic order, or give one to a crystal that really has none."], "caution": "Some of these results are doubtful; see the notes after them.", "structure": {"cell": {"a": 12.546, "b": 8.041, "c": 7.996, "beta": 129.86}, "sites": [["K", "4i", 0.2508, 0, 0.7956], ["Mo", "2a", 0, 0, 0], ["I", "8j", 0.0333, 0.2452, 0.278], ["Cl", "4i", 0.2428, 0, 0.1937]], "relaxed_in": "r²SCAN+U+rVV10 (U = 2.7 eV on Mo)", "starting_structure": "a calculated one from the Alexandria database"}, "values": {"electron_mass_mₑ": 1.9, "electron_masses_by_direction_mₑ": {"at 9° from a": 1.4, "along b": 2.2, "at 9° from the normal to the ab plane": 2.7}, "electron_density_of_states_mass_mₑ": 1.3, "effective_density_of_conduction_states_at_300_K_per_cm3": 3.8e+19, "conduction_bottom_at": "Γ", "distance_to_the_next_conduction_band_of_its_spin_eV": 2.26, "distance_to_the_conduction_bottom_of_the_other_spin_eV": 1.63, "hole_mass_mₑ": 0.93, "hole_masses_by_direction_mₑ": {"along b": 0.58, "along c": 0.75, "normal to the bc plane": 6.4}, "hole_density_of_states_mass_mₑ": 0.97, "effective_density_of_valence_states_at_300_K_per_cm3": 2.4e+19, "valence_top_at": "Γ", "distance_to_the_next_valence_band_of_its_spin_eV": 0.29, "distance_to_the_valence_top_of_the_other_spin_eV": 0.05}, "ground_state": {"method": "r²SCAN+U+rVV10", "program": "dft", "energy_above_hull_meV_per_atom": 96, "magnetic_order": "ferromagnetic", "kind_of_order_is_decided_in_this_method": false}, "notes_on_the_results": {"notes": ["The gap of these bands, 0.24 eV, is well under HSE06's, 0.86, so their edges may be other states than the real ones, or have other shapes.", "The remaining notes are on the crystal's structure and ground state.", "The magnetic order is undecided, since the lowest states are too close to rank with confidence.", "The gap depends on the order: in r²SCAN+U+rVV10 and on the same k-points, another state, with opposed spins and no net moment, has a gap that is 0.18 eV wider.", "The gap in r²SCAN+U+rVV10 may be too narrow, but a U on Mo or W can also open a gap in a crystal that is really a metal."]}, "run_times": {"this_property": ["r²SCAN+U+rVV10 single point with band energies, 5 runs (9 atoms, 128 k-points, spin-polarised): from 16 s (bands at 57 k-points) to 61 s (bands at 320 k-points) on 16 vCPUs (Intel Xeon), summing to 3.5 min.", "BoltzTraP2, band interpolation and Boltzmann transport (9 atoms, 8 bands, 563 irreducible k-points): 8 s on 4 vCPUs (Intel Xeon).", "Together these used 56 vCPU-minutes."]}}